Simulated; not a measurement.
{"property": "formation energy and charge levels of a defect in a 2D semiconductor or insulator", "host": "monolayer h-BN (honeycomb)", "formula": "BN", "defect": "an adatom of Sn", "symbol": "Sn_ad", "series": ["Adatoms on monolayer h-BN, with what is put in changing", "Monolayers with Sn as an adatom, with the host changing"], "method": "Plane-wave PAW DFT in our DFT code, on a free-standing monolayer that repeats only in its plane, with no symmetry and no vibrations. r²SCAN+rVV10 made 102 rough relaxations in a cell of 50 sites at one k-point, from different sites, remade bonds, random moves and net spins, and from the lowest neutral shapes among 120 relaxations in the learned potential PET-MAD and in another. r²SCAN+rVV10 relaxed the lowest few at each charge in the main cell of 162 sites at Γ, and HSE06, which has no dispersion here, relaxed the lowest few of those, and each charge's shape at the next. r²SCAN+rVV10 also tried HSE06's lowest. rev-vdW-DF2 relaxed only r²SCAN+rVV10's lowest, or failing that HSE06's. Each of these three functionals has its own lattice, which is held. Forces were brought under 0.025 eV/Å. The charges from −2 to +2 were tried. The screened hybrid is a single point on HSE06's structure. It is r²SCAN with a share of exact exchange that follows the sheet's calculated screening, from 18% at short range to 100% at long range. Spin–orbit coupling is only in the values that name it, which are single points with any moment along the normal. Each listed charge's lowest state in the main cell was tested by our DFT code's search for lower electronic states. A charged cell is corrected to a lone defect by our own form of the dielectric-slab correction (after Komsa and others, Phys. Rev. X 4, 031044), with r²SCAN+rVV10's static polarisabilities and the far atoms' potentials.", "lab_check_and_known_error": "This kind missed its lab check for levels, sites and ionisation energies, and passed it for the type of doping. The levels were measured by tunnelling in Mo and W dichalcogenides on substrates, while these sheets are free, and are themselves uncertain by 0.1 to 0.35 eV. With spin–orbit shifts added, HSE06's one-electron levels missed 21 measured depths by 0.30 eV on average (14% of the gap, against a mark of 10%), mostly by being shallower, and ordered 87% of clearly different pairs rightly. Its charge transition levels missed 12 by 0.29 eV (15%), the screened hybrid's by 0.27 (14%), and both ordered only 55% rightly. HSE06 had the measured type of doping in 24 of 26 cases, and the site, shape or spin in 10 of 14, some of them measured on thicker crystals, and two hosts' ionisation energies missed by 3% on average. Before doubtful measurements were set aside those were 25 of 29, 10 of 15 and, for three hosts, 6%. No formation energy was checked against a measurement. In r²SCAN+rVV10, and mostly in Mo and W dichalcogenides, a cell about twice as large moved formation energies and levels by 0.02 eV on average (under 1% of the mean energy or gap), though a shallow carrier's can move by 0.2. In that functional VASP repeated 49 formation energies to 0.02 eV on average (0.7% of their mean size), and 99 levels to under 0.01 eV (0.3% of the gap). In 59 cases from across this kind, a search with three times the starts found an HSE06 state that was over 0.1 eV lower (4% of a typical gap) at 10 of 195 charges, by up to 0.85 eV, though at none in a Mo or W dichalcogenide.", "definitions": "A defect counts as named while its guests stay near their sites and no other atom leaves its own by most of a bond. Other defects of the same atoms, such as swaps, weren't searched in full. Charge transition levels are thermodynamic, between the lowest shapes and spins found at each charge, and include the weakly screened energy of charging a sheet in vacuum. Of the band gaps, only the screened hybrid's and G₀W₀'s have that energy too, so a level just beyond another method's edge (a negative depth) can be inside a free sheet's gap. The screened hybrid's depths can be a few tenths of an eV too large, as its gap is mostly wider than G₀W₀'s and lacks spin–orbit coupling. A substrate or a dielectric would narrow the gap, and make donors and acceptors shallower. A carrier spreads over the cell if its mean weight on the outer half of the atoms is over 60% of that on all. A charge that is only such a carrier isn't counted, and a method that doesn't hold a charge has no value for its levels. A defect that is positive at mid-gap acts as a donor, and one that is negative as an acceptor, while a neutral one may still be a deep trap. There two charges are given where a level lies within 0.1 eV, and a neutral defect's spread carrier counts as given up. The screening length is 2π times the in-plane polarisability. One-electron levels are Kohn–Sham eigenvalues above that method's valence band, aligned by the far atoms with no charge correction. They're among the ten bands on either side of the last filled one, less those that spread over the cell. Without spin or spin–orbit coupling each holds two electrons. HSE06's solid reservoirs have r²SCAN+rVV10's cells, which are scaled to its own minimum unless they hold layers, chains or molecules. In a limit that is rich in one of the host's elements, the monolayer sets the other's, and no further compound is considered. A method in which the monolayer is unstable against its elements has no such limits. Heights count from the bent sheet, and nearest atoms are in Å from the defect's middle, with z along the normal. Moments are Hirshfeld's. A small v is a vacancy.", "notes": ["The bottom of this sheet's conduction band is a weakly bound state near the vacuum level, so depths from it are less sure.", "Sn_ad(-1) has its shortest bond at 3.63 Å in r²SCAN+rVV10, which has dispersion, against HSE06's 3.88.", "In HSE06 the level to the charge -2 lies well inside the conduction band, and isn't listed."], "host_values": {"lattice_constants_Å": {"HSE06": [2.495], "r²SCAN+rVV10": [2.499], "rev-vdW-DF2": [2.509]}, "bonds_in_HSE06_Å": {"B–N": [1.44]}, "band_gap_eV": {"HSE06": 5.67, "screened hybrid": 7.72, "r²SCAN+rVV10": 5.21, "rev-vdW-DF2": 4.36, "r²SCAN+rVV10 with spin–orbit coupling": 5.21, "G₀W₀ from r²SCAN, on HSE06's structure": 7.34}, "valence_band_from_the_vacuum_eV": {"HSE06": -6.57, "screened hybrid": -7.85, "r²SCAN+rVV10": -6.04, "rev-vdW-DF2": -5.97, "r²SCAN+rVV10 with spin–orbit coupling": -6.04}, "static_screening_length_in_r²SCAN+rVV10_Å": 8.6, "formation_energy_eV_per_formula_unit": {"HSE06": -2.67, "r²SCAN+rVV10": -2.69, "rev-vdW-DF2": -2.55}}, "formation_energy_when_neutral_eV": {"from α-Sn": {"HSE06": 2.92, "r²SCAN+rVV10": 2.9, "rev-vdW-DF2": 2.77}}, "energy_released_as_the_free_neutral_atom_joins_the_sheet_eV": {"HSE06": 0.23, "r²SCAN+rVV10": 0.56, "rev-vdW-DF2": 0.52}, "charge_with_the_Fermi_level_at_mid_gap": {"HSE06": "0", "screened hybrid": "0", "r²SCAN+rVV10": "0", "rev-vdW-DF2": "0"}, "charges_stable_within_the_gap": {"HSE06": [1, 0, -1], "screened hybrid": [1, 0, -1]}, "charge_transition_levels": [{"transition": "(+2/+1)", "from_the_vacuum_eV": {"HSE06": -7.83, "screened hybrid": -8.01, "r²SCAN+rVV10": -7.8, "rev-vdW-DF2": -7.79, "r²SCAN+rVV10 with spin–orbit coupling": -7.82}, "above_the_valence_band_eV": {"HSE06": -1.26, "screened hybrid": -0.16, "r²SCAN+rVV10": -1.75, "rev-vdW-DF2": -1.82, "r²SCAN+rVV10 with spin–orbit coupling": -1.78}, "below_the_conduction_band_eV": {"HSE06": 6.93, "screened hybrid": 7.88, "r²SCAN+rVV10": 6.96, "rev-vdW-DF2": 6.18, "r²SCAN+rVV10 with spin–orbit coupling": 6.99}}, {"transition": "(+1/0)", "from_the_vacuum_eV": {"HSE06": -5.27, "screened hybrid": -5.42, "r²SCAN+rVV10": -5.28, "rev-vdW-DF2": -5.3, "r²SCAN+rVV10 with spin–orbit coupling": -5.27}, "above_the_valence_band_eV": {"HSE06": 1.3, "screened hybrid": 2.43, "r²SCAN+rVV10": 0.77, "rev-vdW-DF2": 0.67, "r²SCAN+rVV10 with spin–orbit coupling": 0.78}, "below_the_conduction_band_eV": {"HSE06": 4.37, "screened hybrid": 5.29, "r²SCAN+rVV10": 4.44, "rev-vdW-DF2": 3.69, "r²SCAN+rVV10 with spin–orbit coupling": 4.43}}, {"transition": "(0/-1)", "from_the_vacuum_eV": {"HSE06": -1.69, "screened hybrid": -1.75, "r²SCAN+rVV10": -1.72, "rev-vdW-DF2": -1.85, "r²SCAN+rVV10 with spin–orbit coupling": -1.74}, "above_the_valence_band_eV": {"HSE06": 4.88, "screened hybrid": 6.1, "r²SCAN+rVV10": 4.32, "rev-vdW-DF2": 4.12, "r²SCAN+rVV10 with spin–orbit coupling": 4.3}, "below_the_conduction_band_eV": {"HSE06": 0.79, "screened hybrid": 1.62, "r²SCAN+rVV10": 0.89, "rev-vdW-DF2": 0.24, "r²SCAN+rVV10 with spin–orbit coupling": 0.9}}], "agreement_of_the_methods": "HSE06, r²SCAN+rVV10 and rev-vdW-DF2 agree on the sign of the formation energy from the elements, and span 0.15 eV, or 5% of the largest. HSE06, screened hybrid, r²SCAN+rVV10 and rev-vdW-DF2 agree on its charge at mid-gap. From the vacuum, the 4 functionals' (+2/+1) levels span 0.22 eV, or 4% of HSE06's gap. From the vacuum, the 4 functionals' (+1/0) levels span 0.15 eV, or 3% of HSE06's gap. From the vacuum, the 4 functionals' (0/-1) levels span 0.16 eV, or 3% of HSE06's gap.", "states": [{"charge": 2, "method": "HSE06", "net_spin_μB": 0, "structure": "One Sn lies 2.08 Å from the sheet's middle plane, in a hollow, with 3 N at 2.43 Å and 3 B at 2.61 Å. The sheet bends by 0.3 Å across the cell.", "Bader_charges_e": ["Sn +1.37"], "one_electron_levels_in_the_gap_eV": {"HSE06": ["1.31 (×2): empty, 70% on Sn, 21% on N, 9% on B", "3.02: empty, 60% on Sn, 22% on N, 18% on B", "4.12 (×2): empty, 65% on B, 27% on N, 8% on Sn", "4.66: empty, 56% on B, 37% on N, 7% on Sn", "5.15 (×2): empty, 74% on B, 25% on N", "5.50: empty, 55% on B, 32% on N, 13% on Sn"], "r²SCAN+rVV10 with spin–orbit coupling": ["0.45 (×2): empty", "0.77 (×2): empty", "2.49 (×2): empty", "3.41 (×4): empty", "4.04 (×2): empty", "4.40 (×4): empty", "4.86 (×2): empty", "4.93 (×2): empty"]}, "charge_correction_eV": 3.8, "nearest_atoms": ["Sn 0.00 0.00 2.31", "N 1.25 0.73 0.36", "N -1.24 0.73 0.35", "N 0.01 -1.42 0.34", "B 1.30 -0.73 0.17", "B 0.01 1.50 0.18", "B -1.29 -0.73 0.16"]}, {"charge": 1, "method": "HSE06", "net_spin_μB": 1, "structure": "One Sn lies 2.41 Å from the sheet's middle plane, in a hollow, with 2 N at 2.58 Å and 1 B at 2.60 Å. The sheet bends by 0.2 Å across the cell.", "largest_moments_μB": ["Sn 0.82"], "Bader_charges_e": ["Sn +0.76"], "one_electron_levels_in_the_gap_eV": {"HSE06": ["0.66: up, filled, 78% on Sn, 14% on N, 8% on B", "2.42: up, empty, 78% on Sn, 14% on N, 8% on B", "3.35: up, empty, 67% on Sn, 19% on N, 14% on B", "5.14: up, empty, 61% on B, 29% on N, 10% on Sn", "5.30: up, empty, 70% on B, 26% on N", "5.57: up, empty, 54% on B, 36% on N, 10% on Sn", "2.74: down, empty, 78% on Sn, 14% on N, 8% on B", "2.77: down, empty, 73% on Sn, 14% on N, 12% on B", "3.67: down, empty, 66% on Sn, 19% on N, 15% on B", "5.21: down, empty, 60% on B, 30% on N, 10% on Sn", "5.34: down, empty, 71% on B, 26% on N", "5.64: down, empty, 57% on B, 36% on N, 7% on Sn"], "r²SCAN+rVV10 with spin–orbit coupling": ["0.46: filled", "1.70: empty", "1.93: empty", "2.30: empty", "2.82: empty", "3.14: empty", "4.43: empty", "4.54 (×2): empty", "4.57: empty", "4.93 (×3): empty", "4.99: empty", "5.10 (×2): empty"]}, "charge_correction_eV": 0.97, "nearest_atoms": ["Sn 0.00 0.00 2.58", "N 0.71 1.02 0.32", "N -0.53 -1.12 0.32", "B 0.74 -0.43 0.13", "B -1.81 -0.40 0.16", "B -0.56 1.77 0.16"]}, {"charge": 0, "method": "HSE06", "net_spin_μB": 2, "structure": "One Sn lies 2.84 Å from the sheet's middle plane, in line with a site of N along the normal, with 1 N at 2.72 Å. The sheet bends by 0.2 Å across the cell.", "largest_moments_μB": ["Sn 1.72"], "Bader_charges_e": ["Sn +0.03"], "one_electron_levels_in_the_gap_eV": {"HSE06": ["2.42 (×2): up, filled, 84% on Sn, 8% on N, 7% on B", "4.38: up, empty, 77% on Sn, 14% on N, 9% on B", "4.67 (×2): down, empty, 74% on Sn, 14% on B, 12% on N", "4.98: down, empty, 74% on Sn, 14% on N, 11% on B"], "r²SCAN+rVV10 with spin–orbit coupling": ["2.00: filled", "2.29: filled", "3.69: empty", "4.08: empty", "4.20: empty", "4.48: empty"]}, "nearest_atoms": ["Sn 0.00 0.00 2.99", "N -0.02 0.01 0.27", "B -1.28 0.74 0.17", "B -0.02 -1.44 0.15", "B 1.24 0.74 0.15"]}, {"charge": -1, "method": "HSE06", "net_spin_μB": 3, "structure": "One Sn lies 3.89 Å from the sheet's middle plane, in line with a site of B along the normal, with 1 B at 3.88 Å. No covalent bond's length joins the Sn to the sheet.", "largest_moments_μB": ["Sn 2.69"], "Bader_charges_e": ["Sn -0.85"], "one_electron_levels_in_the_gap_eV": {"HSE06": ["0.16 (×2): up, filled, 88% on N, 12% on B", "4.72: up, filled, 84% on Sn, 8% on B, 8% on N", "4.76 (×2): up, filled, 91% on Sn, 5% on B", "0.17 (×2): down, filled, 88% on N, 12% on B"], "r²SCAN+rVV10 with spin–orbit coupling": ["0.18 (×4): filled", "4.10: filled", "4.21: filled", "4.33: filled"]}, "charge_correction_eV": 1.18, "nearest_atoms": ["Sn 0.00 0.00 3.85", "B -0.06 0.08 -0.03", "N 1.19 -0.64 -0.07", "N -1.31 -0.64 -0.07", "N -0.06 1.52 -0.06"], "next_states_found": [{"higher_by_eV": {"HSE06": 0.58}, "net_spin_μB": 1, "structure": "One Sn lies 3.98 Å from the sheet's middle plane, in line with a site of B along the normal, with 1 B at 3.96 Å. No covalent bond's length joins the Sn to the sheet."}]}], "lowest_neutral_shapes_of_the_search": [{"method": "r²SCAN+rVV10, roughly, in the small cell", "above_the_lowest_eV": 0.0, "net_spin_μB": 2, "structure": "One Sn lies 2.76 Å from the sheet's middle plane, in line with a site of N along the normal, with 1 N at 2.64 Å."}, {"method": "r²SCAN+rVV10, roughly, in the small cell", "above_the_lowest_eV": 1.01, "net_spin_μB": 0, "structure": "One Sn lies 2.50 Å from the sheet's middle plane, leaning from its nearest atom, with 1 B at 2.58 Å. The sheet bends by 0.1 Å across the cell."}], "run_times": ["r²SCAN+rVV10 single point in our DFT code (50 atoms): 9 s on 4 vCPUs (AMD EPYC).", "r²SCAN+rVV10 rough relaxations of the search, up to eight in turn, in our DFT code, 21 runs (51 atoms): 36 to 3,375 s each on 4 vCPUs (AMD EPYC, Intel Xeon).", "relaxations with a learned potential, and not DFT (51 atoms): 7 s on one shared H100.", "relaxations with the learned potential PET-MAD, and not DFT (51 atoms): 69 s on 16 vCPUs (Intel Xeon).", "r²SCAN+rVV10 single point in our DFT code, 6 runs (162 to 163 atoms): 28 to 172 s each on 16 vCPUs (AMD EPYC, Intel Xeon).", "r²SCAN+rVV10 relaxation in our DFT code, 9 runs (163 atoms): 51 to 1,137 s each on 16 vCPUs (AMD EPYC, Intel Xeon).", "HSE06 single point in our DFT code (162 atoms): 16 s on one H200.", "HSE06 relaxation in our DFT code, 13 runs (163 atoms): 13 to 122 s each on one H200.", "HSE06 search for a lower electronic state in our DFT code, 5 runs (163 atoms): 25 to 44 s each on one H200.", "r²SCAN+rVV10 search for a lower electronic state in our DFT code, 5 runs (163 atoms): 141 to 1,767 s each on 16 vCPUs (AMD EPYC, Intel Xeon).", "screened hybrid single point in our DFT code (162 atoms): 33 s on one H200.", "screened hybrid single point with a search for a lower electronic state in our DFT code, 4 runs (163 atoms): 33 to 84 s each on one H200.", "rev-vdW-DF2 single point in our DFT code (162 atoms): 27 s on 16 vCPUs (AMD EPYC).", "rev-vdW-DF2 relaxation with a search for a lower electronic state in our DFT code, 5 runs (163 atoms): 89 to 721 s each on 16 vCPUs (AMD EPYC, Intel Xeon).", "r²SCAN+rVV10 spin–orbit single point in our DFT code (162 atoms): 14 s on one H200.", "r²SCAN+rVV10 spin–orbit single point with a search for a lower electronic state in our DFT code, 4 runs (163 atoms): 10 to 25 s each on one H200.", "screened hybrid single point with a search for a lower electronic state in our DFT code, in which at least one calculation stopped for want of memory (163 atoms): 8,183 s on 16 vCPUs (Intel Xeon).", "screened hybrid single point with a search for a lower electronic state in our DFT code (163 atoms): 4,742 s on 60 vCPUs (Intel Xeon)."]}